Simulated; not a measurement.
{"subject": "A step of wet etching: the Ge–Si bond of Ge(GeH₃)(SiH₃)(OH)–SiH₃, attacked in water by H₂O₂, as an oxidant, with 3 further water molecules", "context": "The cluster is a free molecule that stands for one site of SiGe, with no lattice to hold it. The etchant is met in peroxide baths. Clusters and etchants are crossed systematically, so this needn't be a workable etch, and one step's rate isn't a film's etch rate.", "cluster_smiles": "[OH][Ge:1]([SiH3])([GeH3])[SiH3:2]", "etchant_smiles": "[OH:3][OH:4]", "numbered_atoms": "1 is the centre, 2 leaves it, and 3 or an atom like it attacks, and parts from 4. Protons on N, O, S and halogens are free to move, so the names are of the starting forms.", "total_charge": 0, "method": {"search": "A learned potential (OrbMol-v2), with a correction for the solvent that we fitted to DFT, searched at random for the complexes, intermediates and saddles, with protons passing directly or by way of the other molecules. It kept only paths on which the named etchant breaks the named bond, though a water may bind the centre too, and which leave the cluster's other bonds whole. So an attack by another of the molecules, on another bond or on a capping group may be faster. Most of that search ran on a quicker network that we taught to copy the potential, which then refined the lowest. A further search sought only a 1,2-shift, in which the oxidant's O binds one end of the bond, and the other end moves on to it as the oxidant splits. All structures are closed shells, so no path by way of radicals, or of the solid's own electrons and holes, was searched.", "structures_and_vibrations": "B3LYP-D4 in PySCF, in a C-PCM continuum of water with SMD's radii (but at least 2 Å for metals), then converged the lowest candidates, followed each saddle downhill to both its ends by relaxations in short steps, and gave the vibrations, by differences of its forces. Its basis is def2-SVP on H to F, and def2-TZVP on heavier atoms without the main groups' f functions, with diffuse functions on N, chalcogens and halogens. Every structure, vibration and energy here is from DFT or beyond. ", "energies": "Final energies are single points by PySCF, in the def2-TZVPD basis with density fitting, in SMD's continuum of water at 25 °C, with SMD18's radii for Br and I and at least 2 Å for each metal. Elements past Kr have def2's scalar-relativistic core potentials, and there is no other relativity, no spin–orbit coupling and no counterpoise correction. The second continuum is C-PCM, with 1.2 times the van der Waals radii (1.32 Å for H, and at least 2.4 Å for metals) and no surface tensions. The values in a vacuum are on the same structures. There most ions with two or more negative charges don't bind their last electrons, which only the basis holds in. CCSD(T) is a composite estimate of its basis limit in a vacuum, with ωB97M-V's solvation energy added: Hartree–Fock in quadruple zeta, MP2's correlation extrapolated from triple and quadruple zeta (both by PySCF), and Psi4's DLPNO-CCSD(T) less its local MP2 in triple zeta, with its normal cut-offs, but for a tight one on pairs and looser ones on triples. The bases are jun-cc-pV(n+d)Z for H, B to F and Al to Cl, cc-pwCVnZ for the d block, and aug-cc-pwCVnZ less its highest diffuse shell for the heavier p block, with core potentials from Cu on. The d block's outer cores and the heavier p block's d shells are correlated, and other cores are frozen. On 14 small reactions of ours, the local approximation was 0.014 eV (0.6% of their mean size) from canonical CCSD(T) on average, and at most 0.04 eV (3%), and bound every complex a little too weakly.", "charges_and_bond_orders": "Charges, Wiberg's bond orders (both in intrinsic atomic orbitals) and frontier levels are ωB97M-V's in SMD. Atoms are numbered by their lines in that point's own structure, and angles are in degrees.", "free_energies": "A free energy adds to each method's energy the zero-point and thermal terms of a rigid rotor and harmonic oscillator, with Grimme's free-rotor entropy for soft modes, at 1 mol/L. Each state is the lowest arrangement that was found for it, with no symmetry number or entropy of conformers, so values are for one bond. Changes of conformer and of hydrogen bonds, the moves of protons away from an intermediate's centre or within the reactants' and products' complexes, and a metal's uptake of water are all taken to be fast.", "barriers_and_rates": "The barrier is the largest rise in free energy along the path, from the separate reactants, their complex, or any intermediate that is reached before that rise's top. B3LYP-D4, with estimated thermal terms, judges which minima off the path are so reached. But where such a minimum seemed deep enough to raise the barrier, and its way in lay within about 30 kJ/mol of that top, ωB97M-V at 25 °C settles it for all methods. Every method's barrier is along the path that is lowest by ωB97M-V, which needn't be its own lowest. Rates are Eyring's, with no tunnelling or recrossing. The continuum is that of pure water at 25 °C at every temperature, which is a rough stand-in for a hot or concentrated bath, and its own entropy is counted in the energy. Bringing molecules together costs a gas's entropy here, so a barrier from the separate reactants probably grows too fast with temperature, by roughly 15 kJ/mol in 100 K, and these rates give no reliable activation energy."}, "known_errors": "These calculations missed their check against measurements, in every method. On 31 measured rates of molecules in water, ωB97M-V's barriers are 13 kJ/mol (17%) off on average, which is over a hundredfold in rate. It orders 49 of 53 clearly different pairs of molecules' rates rightly, but its differences are about as far off as the measured ones are large. Against 19 etch rates of Si, Ge and their compounds, each taken as one site's barrier, it's 27 kJ/mol (30%) off, and orders only 16 of 21 clear pairs rightly, so it doesn't predict selectivities. Its 22 activation energies are 30 kJ/mol (51%) too low on average. No molecule tested an oxidation, fluoride's attack on Si, or any bond of Si or Ge but Si–O, and nothing tested HfO₂, ZrO₂, a low-k film or any III–V compound but AlN. For bonds of Ge, ωB97M-V rightly makes SiGe slower than Si in TMAH, but with a barrier 40 kJ/mol (46%) too high. That of Ge in H₂O₂ is 57 (83%) too high, which wrongly makes it slower than Si there, though it really etches far faster. In our oxidations by peroxides, ωB97M-V is on average 14 kJ/mol (about 12% of the barrier) above CCSD(T) at 100 highest saddles whose O–O is over 1.7 Å, by up to 49, but on average level with it at 292 shorter ones. So a barrier with a long O–O is probably too high, and its choice between two mechanisms with unlike O–O lengths is unreliable. The products' complex is the lowest oxidised form that was found, which may lie further steps beyond the last saddle. In our own tests, three new searches in place of the one, with an earlier and less thorough way of following them up, moved 102 barriers by 4 kJ/mol (6%) on average, 13 of them by over 10, and by at most 26. Converging and vibrating the structures again in a triple-zeta basis on every atom moved 21 smaller cases' barriers by 1.2 kJ/mol (1.4%) on average, and by at most 4. The forces leave out the grid's response. Adding it, on a finer grid, moved 34 structures' free energies by 0.3 kJ/mol on average (0.4% of a typical barrier), and by at most 3.", "separate_reactants": {"about": "The zero of every level is the cluster alone at 1 mol/L, and the etchant together with its waters at 1 mol/L, each in the continuum.", "cluster": {"centre": "Ge2", "centre's_charge": 0.37, "centre's_neighbours": [{"atoms": "Ge2–Si4", "group": "SiH₃, which leaves", "length_ang": 2.404, "bond_order": 0.96, "charge": 0.42}, {"atoms": "Ge2–O1", "group": "OH", "length_ang": 1.852, "bond_order": 0.73, "charge": -0.89, "hydrogen_bonds_accepted": 0, "angle_from_the_leaving_atom": 107}, {"atoms": "Ge2–Si3", "group": "SiH₃", "length_ang": 2.397, "bond_order": 0.97, "charge": 0.44, "angle_from_the_leaving_atom": 113}, {"atoms": "Ge2–Ge5", "group": "GeH₃", "length_ang": 2.45, "bond_order": 0.95, "charge": 0.27, "angle_from_the_leaving_atom": 113}], "highest_filled_eV": -9.115, "lowest_empty_eV": 0.834}, "etchant_with_its_waters": {"molecules": "H₂O₂ + 3 H₂O", "highest_filled_eV": -10.452}}, "mechanism": "oxidation in several steps", "lowest_path_found": [{"point": "the reactants' complex", "molecules": "Ge₂Si₂H₁₀O + H₂O₂ + 3 H₂O", "free_energy_at_25_C_kJ_per_mol": {"ωB97M-V": 20.0, "PBE0-D3(BJ)": 17.0, "r²SCAN-D4": 16.9, "LC-ωPBE-D3(BJ)": 18.5, "ωB97M-V in C-PCM": 23.3}, "energy_without_thermal_terms_by_ωB97M-V_kJ_per_mol": -37.3, "centre": "Ge2", "centre's_charge": 0.34, "centre's_neighbours": [{"atoms": "Ge2–Si5", "group": "SiH₃, which leaves", "length_ang": 2.405, "bond_order": 0.97, "charge": 0.43}, {"atoms": "Ge2–O1", "group": "OH", "length_ang": 1.863, "bond_order": 0.7, "charge": -0.8, "hydrogen_bonds_accepted": 2, "angle_from_the_leaving_atom": 106}, {"atoms": "Ge2–Si3", "group": "SiH₃", "length_ang": 2.402, "bond_order": 0.96, "charge": 0.43, "angle_from_the_leaving_atom": 113}, {"atoms": "Ge2–Ge4", "group": "GeH₃", "length_ang": 2.444, "bond_order": 0.97, "charge": 0.28, "angle_from_the_leaving_atom": 112}]}, {"point": "saddle 1", "what": "Between the two ends of its descents, Si5–O6 forms, H22 moves from O6 to O9 and H27 moves from O9 to O1.", "unstable_mode_per_cm": "668i", "that_mode_mostly_changes": ["O1–H27", "O9–H27"], "free_energy_at_25_C_kJ_per_mol": {"ωB97M-V": 85.0, "PBE0-D3(BJ)": 78.5, "r²SCAN-D4": 67.3, "LC-ωPBE-D3(BJ)": 89.8, "ωB97M-V in C-PCM": 83.5}, "energy_without_thermal_terms_by_ωB97M-V_kJ_per_mol": 25.1, "centre": "Ge2", "centre's_charge": 0.27, "centre's_neighbours": [{"atoms": "Ge2–Si5", "group": "SiH₃(O), which leaves", "length_ang": 2.409, "bond_order": 0.9, "charge": 0.59}, {"atoms": "Ge2–O1", "group": "OH", "length_ang": 1.927, "bond_order": 0.61, "charge": -0.76, "hydrogen_bonds_accepted": 1, "angle_from_the_leaving_atom": 114}, {"atoms": "Ge2–Si3", "group": "SiH₃", "length_ang": 2.402, "bond_order": 0.98, "charge": 0.43, "angle_from_the_leaving_atom": 113}, {"atoms": "Ge2–Ge4", "group": "GeH₃", "length_ang": 2.45, "bond_order": 0.98, "charge": 0.28, "angle_from_the_leaving_atom": 116}], "other_changing_bonds": [{"atoms": "O1–H27", "length_ang": 1.244, "bond_order": 0.39}, {"atoms": "Si5–O6", "length_ang": 1.955, "bond_order": 0.33}, {"atoms": "O6–H22", "length_ang": 1.586, "bond_order": 0.17}, {"atoms": "O9–H22", "length_ang": 1.02, "bond_order": 0.67}, {"atoms": "O9–H27", "length_ang": 1.182, "bond_order": 0.45}]}, {"point": "intermediate 1", "what": "an intermediate with the bond whole", "molecules": "Ge₂Si₂H₁₂O₃ + 3 H₂O", "free_energy_at_25_C_kJ_per_mol": {"ωB97M-V": 45.9, "PBE0-D3(BJ)": 51.0, "r²SCAN-D4": 48.1, "LC-ωPBE-D3(BJ)": 68.3, "ωB97M-V in C-PCM": 44.5}, "energy_without_thermal_terms_by_ωB97M-V_kJ_per_mol": -6.7, "centre": "Ge2", "centre's_charge": 0.08, "centre's_neighbours": [{"atoms": "Ge2–Si5", "group": "SiH₃(O), which leaves", "length_ang": 2.962, "bond_order": 0.33, "charge": 0.87}, {"atoms": "Ge2–O1", "group": "OH₂", "length_ang": 2.054, "bond_order": 0.5, "charge": -0.69, "hydrogen_bonds_accepted": 0, "angle_from_the_leaving_atom": 97}, {"atoms": "Ge2–Si3", "group": "SiH₃", "length_ang": 2.441, "bond_order": 1.0, "charge": 0.37, "angle_from_the_leaving_atom": 134}, {"atoms": "Ge2–Ge4", "group": "GeH₃", "length_ang": 2.496, "bond_order": 0.97, "charge": 0.19, "angle_from_the_leaving_atom": 126}]}, {"point": "held point 1", "what": "No lower saddle was found for this part, in which Ge2–Si5 breaks. In its place this is the structure relaxed with Ge2–Si5 held apart, from which DFT falls to the bonded side when it's let go.", "force_left_on_that_bond_eV_per_ang": 0.14, "free_energy_at_25_C_kJ_per_mol": {"ωB97M-V": 47.7, "PBE0-D3(BJ)": 61.7, "r²SCAN-D4": 56.4, "LC-ωPBE-D3(BJ)": 79.1, "ωB97M-V in C-PCM": 45.1}, "energy_without_thermal_terms_by_ωB97M-V_kJ_per_mol": 0.0, "centre": "Ge2", "centre's_charge": -0.01, "centre's_neighbours": [{"atoms": "Ge2–Si5", "group": "SiH₃(O), which leaves", "length_ang": 3.905, "bond_order": 0.06, "charge": 0.98}, {"atoms": "Ge2–O1", "group": "OH₂", "length_ang": 2.088, "bond_order": 0.48, "charge": -0.69, "hydrogen_bonds_accepted": 0, "angle_from_the_leaving_atom": 80}, {"atoms": "Ge2–Si3", "group": "SiH₃", "length_ang": 2.457, "bond_order": 1.01, "charge": 0.35, "angle_from_the_leaving_atom": 131}, {"atoms": "Ge2–Ge4", "group": "GeH₃", "length_ang": 2.517, "bond_order": 0.98, "charge": 0.17, "angle_from_the_leaving_atom": 134}], "other_imaginary_modes_counted_as_real_per_cm": ["3i"]}, {"point": "intermediate 2", "what": "an intermediate with the bond broken and nothing in its place", "molecules": "Ge₂SiH₈O + SiH₄O₂ + 3 H₂O", "free_energy_at_25_C_kJ_per_mol": {"ωB97M-V": 43.9, "PBE0-D3(BJ)": 54.6, "r²SCAN-D4": 48.2, "LC-ωPBE-D3(BJ)": 73.4, "ωB97M-V in C-PCM": 41.0}, "energy_without_thermal_terms_by_ωB97M-V_kJ_per_mol": -18.5, "centre": "Ge2", "centre's_charge": -0.02, "centre's_neighbours": [{"atoms": "Ge2–Si5", "group": "SiH₃(O), which leaves", "length_ang": 4.472, "bond_order": 0, "charge": 1.01}, {"atoms": "Ge2–O1", "group": "OH₂", "length_ang": 2.075, "bond_order": 0.49, "charge": -0.69, "hydrogen_bonds_accepted": 0, "angle_from_the_leaving_atom": 103}, {"atoms": "Ge2–Si3", "group": "SiH₃", "length_ang": 2.444, "bond_order": 1.01, "charge": 0.38, "angle_from_the_leaving_atom": 158}, {"atoms": "Ge2–Ge4", "group": "GeH₃", "length_ang": 2.509, "bond_order": 0.98, "charge": 0.17, "angle_from_the_leaving_atom": 68}]}, {"point": "saddle 2", "what": "Between the two ends of its descents, Ge2–O7 forms and O6–O7 breaks.", "unstable_mode_per_cm": "294i", "that_mode_mostly_changes": ["O6–O7", "Ge2–O7"], "free_energy_at_25_C_kJ_per_mol": {"ωB97M-V": 73.9, "PBE0-D3(BJ)": 78.9, "r²SCAN-D4": 53.7, "LC-ωPBE-D3(BJ)": 115.6, "ωB97M-V in C-PCM": 66.5}, "energy_without_thermal_terms_by_ωB97M-V_kJ_per_mol": 26.1, "centre": "Ge2", "centre's_charge": 0.02, "centre's_neighbours": [{"atoms": "Ge2–Si5", "group": "SiH₃(O), which leaves", "length_ang": 4.958, "bond_order": 0, "charge": 1.02}, {"atoms": "Ge2–O1", "group": "OH₂", "length_ang": 2.064, "bond_order": 0.49, "charge": -0.69, "hydrogen_bonds_accepted": 0, "angle_from_the_leaving_atom": 78}, {"atoms": "Ge2–Si3", "group": "SiH₃", "length_ang": 2.45, "bond_order": 1.01, "charge": 0.35, "angle_from_the_leaving_atom": 97}, {"atoms": "Ge2–Ge4", "group": "GeH₃", "length_ang": 2.514, "bond_order": 0.96, "charge": 0.17, "angle_from_the_leaving_atom": 166}, {"atoms": "Ge2–O7", "group": "OH(O)", "length_ang": 2.705, "bond_order": 0.13, "charge": -0.4, "hydrogen_bonds_accepted": 0, "angle_from_the_leaving_atom": 19}], "other_changing_bonds": [{"atoms": "O6–O7", "length_ang": 1.571, "bond_order": 0.89}], "other_imaginary_modes_counted_as_real_per_cm": ["24i"]}, {"point": "the products' complex", "molecules": "Ge₂Si₂H₁₀O₂ + 4 H₂O", "free_energy_at_25_C_kJ_per_mol": {"ωB97M-V": -427.3, "PBE0-D3(BJ)": -408.6, "r²SCAN-D4": -422.1, "LC-ωPBE-D3(BJ)": -420.3, "ωB97M-V in C-PCM": -425.9}, "energy_without_thermal_terms_by_ωB97M-V_kJ_per_mol": -491.3, "centre": "Ge2", "centre's_charge": 0.86, "centre's_neighbours": [{"atoms": "Ge2–Si5", "group": "SiH₃(O), which leaves", "length_ang": 3.222, "bond_order": 0, "charge": 1.01}, {"atoms": "Ge2–O1", "group": "OH", "length_ang": 1.821, "bond_order": 0.76, "charge": -0.85, "hydrogen_bonds_accepted": 1}, {"atoms": "Ge2–Si3", "group": "SiH₃", "length_ang": 2.405, "bond_order": 0.94, "charge": 0.43}, {"atoms": "Ge2–Ge4", "group": "GeH₃", "length_ang": 2.444, "bond_order": 0.94, "charge": 0.28}, {"atoms": "Ge2–O6", "group": "O(Si)", "length_ang": 1.841, "bond_order": 0.67, "charge": -0.96, "hydrogen_bonds_accepted": 1}]}], "barrier": {"at_25_C_kJ_per_mol": {"ωB97M-V": 85.0, "PBE0-D3(BJ)": 78.9, "r²SCAN-D4": 67.3, "LC-ωPBE-D3(BJ)": 115.6, "ωB97M-V in C-PCM": 83.5}, "range_over_the_methods_kJ_per_mol": 48.3, "that_range_as_percent_of_ωB97M-V's_barrier": 57, "by_ωB97M-V_it_runs": "from the separate reactants to saddle 1", "its_parts_by_ωB97M-V_kJ_per_mol": {"energy_in_a_vacuum": -29.6, "the_continuum": 54.7, "zero_point_energy": 1.0, "thermal_enthalpy": -4.5, "minus_T_times_entropy": 63.4}, "the_same_rise_by_the_structures'_B3LYP-D4_kJ_per_mol": 84.0}, "rates": [{"celsius": 25, "barrier_by_ωB97M-V_kJ_per_mol": 85.0, "log10_of_the_rate_per_second_with_1_mol_per_L_of_etchant": {"ωB97M-V": -2.1, "PBE0-D3(BJ)": -1.0, "r²SCAN-D4": 1.0, "LC-ωPBE-D3(BJ)": -7.5, "ωB97M-V in C-PCM": -1.8}, "log10_of_the_dilute_rate_constant_from_the_separate_reactants_by_ωB97M-V_L_per_mol_s": -2.1}, {"celsius": 80, "barrier_by_ωB97M-V_kJ_per_mol": 97.0, "log10_of_the_rate_per_second_with_1_mol_per_L_of_etchant": {"ωB97M-V": -1.5, "PBE0-D3(BJ)": -0.5, "r²SCAN-D4": 1.1, "LC-ωPBE-D3(BJ)": -5.6, "ωB97M-V in C-PCM": -1.3}}], "another_path": {"mechanism": "oxidation in several steps", "points": ["the reactants' complex", {"point": "saddle 3", "what": "Between the two ends of its descents, Si5–O6 forms, H22 moves from O6 to O8 and H26 moves from O8 to O9.", "unstable_mode_per_cm": "636i", "that_mode_mostly_changes": ["O9–H26", "O8–H26"], "free_energy_at_25_C_kJ_per_mol": {"ωB97M-V": 81.9, "PBE0-D3(BJ)": 70.7, "r²SCAN-D4": 61.6, "LC-ωPBE-D3(BJ)": 81.0, "ωB97M-V in C-PCM": 88.2}, "energy_without_thermal_terms_by_ωB97M-V_kJ_per_mol": 26.0, "note": "By ωB97M-V, with the thermal terms, it lies under a neighbouring minimum, and so is no barrier from that side.", "centre": "Ge2", "centre's_charge": 0.29, "centre's_neighbours": [{"atoms": "Ge2–Si5", "group": "SiH₃(O), which leaves", "length_ang": 2.407, "bond_order": 0.91, "charge": 0.58}, {"atoms": "Ge2–O1", "group": "OH", "length_ang": 1.898, "bond_order": 0.65, "charge": -0.8, "hydrogen_bonds_accepted": 2, "angle_from_the_leaving_atom": 108}, {"atoms": "Ge2–Si3", "group": "SiH₃", "length_ang": 2.406, "bond_order": 0.97, "charge": 0.42, "angle_from_the_leaving_atom": 115}, {"atoms": "Ge2–Ge4", "group": "GeH₃", "length_ang": 2.453, "bond_order": 0.97, "charge": 0.25, "angle_from_the_leaving_atom": 113}], "other_changing_bonds": [{"atoms": "Si5–O6", "length_ang": 1.977, "bond_order": 0.32}, {"atoms": "O6–H22", "length_ang": 1.458, "bond_order": 0.24}, {"atoms": "O8–H22", "length_ang": 1.056, "bond_order": 0.6}, {"atoms": "O8–H26", "length_ang": 1.193, "bond_order": 0.44}, {"atoms": "O9–H26", "length_ang": 1.224, "bond_order": 0.41}]}, {"point": "intermediate 3", "what": "an intermediate with the bond whole", "molecules": "Ge₂Si₂H₁₁O₃⁻ + H₃O⁺ + 2 H₂O", "free_energy_at_25_C_kJ_per_mol": {"ωB97M-V": 92.5, "PBE0-D3(BJ)": 83.9, "r²SCAN-D4": 73.4, "LC-ωPBE-D3(BJ)": 96.9, "ωB97M-V in C-PCM": 100.0}, "energy_without_thermal_terms_by_ωB97M-V_kJ_per_mol": 22.0, "centre": "Ge2", "centre's_charge": 0.28, "centre's_neighbours": [{"atoms": "Ge2–Si5", "group": "SiH₃(O), which leaves", "length_ang": 2.412, "bond_order": 0.9, "charge": 0.6}, {"atoms": "Ge2–O1", "group": "OH", "length_ang": 1.911, "bond_order": 0.63, "charge": -0.79, "hydrogen_bonds_accepted": 2, "angle_from_the_leaving_atom": 108}, {"atoms": "Ge2–Si3", "group": "SiH₃", "length_ang": 2.406, "bond_order": 0.97, "charge": 0.42, "angle_from_the_leaving_atom": 115}, {"atoms": "Ge2–Ge4", "group": "GeH₃", "length_ang": 2.455, "bond_order": 0.97, "charge": 0.27, "angle_from_the_leaving_atom": 116}]}, {"point": "saddle 4", "what": "Between the two ends of its descents, H27 moves from O9 to O1.", "unstable_mode_per_cm": "563i", "that_mode_mostly_changes": ["O1–H27", "O9–H27"], "free_energy_at_25_C_kJ_per_mol": {"ωB97M-V": 73.2, "PBE0-D3(BJ)": 66.2, "r²SCAN-D4": 56.9, "LC-ωPBE-D3(BJ)": 76.2, "ωB97M-V in C-PCM": 75.4}, "energy_without_thermal_terms_by_ωB97M-V_kJ_per_mol": 20.3, "note": "By ωB97M-V, with the thermal terms, it lies under a neighbouring minimum, and so is no barrier from that side.", "centre": "Ge2", "centre's_charge": 0.28, "centre's_neighbours": [{"atoms": "Ge2–Si5", "group": "SiH₃(O), which leaves", "length_ang": 2.407, "bond_order": 0.9, "charge": 0.59}, {"atoms": "Ge2–O1", "group": "OH", "length_ang": 1.923, "bond_order": 0.61, "charge": -0.76, "hydrogen_bonds_accepted": 1, "angle_from_the_leaving_atom": 109}, {"atoms": "Ge2–Si3", "group": "SiH₃", "length_ang": 2.403, "bond_order": 0.97, "charge": 0.43, "angle_from_the_leaving_atom": 116}, {"atoms": "Ge2–Ge4", "group": "GeH₃", "length_ang": 2.448, "bond_order": 0.98, "charge": 0.27, "angle_from_the_leaving_atom": 115}], "other_changing_bonds": [{"atoms": "O1–H27", "length_ang": 1.236, "bond_order": 0.39}, {"atoms": "O9–H27", "length_ang": 1.18, "bond_order": 0.45}]}, "intermediate 1", "held point 1", "intermediate 2", "saddle 2", "the products' complex"], "barrier_at_25_C_kJ_per_mol": {"ωB97M-V": 92.5, "PBE0-D3(BJ)": 83.9, "r²SCAN-D4": 73.4, "LC-ωPBE-D3(BJ)": 115.6, "ωB97M-V in C-PCM": 100.0}}, "net_reaction": {"about": "That bond's reaction with the neutral reagent, between separate molecules in the continuum with no explicit water, each at 1 mol/L but for water, which is pure. The path's own products may differ from these, as by taking up water. Against eight measured equilibria, ωB97M-V's net reactions are 28 kJ/mol (109%) too favourable for the four in which HF replaces a borate's OH, and 6 (47%) off on average for the rest.", "smiles": "OO + [OH][Ge]([SiH3])([SiH3])[GeH3] >> O + [OH][Ge]([SiH3])([GeH3])[O][SiH3]", "free_energy_at_25_C_kJ_per_mol": {"ωB97M-V": -443.5, "PBE0-D3(BJ)": -420.6, "r²SCAN-D4": -433.5, "LC-ωPBE-D3(BJ)": -436.0, "CCSD(T)": -449.6, "ωB97M-V in C-PCM": -441.6}, "energy_without_thermal_terms_by_ωB97M-V_kJ_per_mol": -457.5}, "other_saddles_or_held_points": {"about": "These are the structures' own B3LYP-D4 energies, with no thermal terms, above the reactants' complex. None is on the paths above.", "list": [{"between": ["the products' complex", "intermediate 2"], "is_a_saddle": true, "energy_kJ_per_mol": 59.1, "changing_bonds_ang": ["Ge–O 2.74", "O–O 1.61"]}, {"between": ["the products' complex", "intermediate 1"], "is_a_saddle": true, "energy_kJ_per_mol": 97.1, "changing_bonds_ang": ["Ge–Si 2.50", "Ge–O 2.63", "Si–O 1.79", "O–O 1.59", "O–H 1.48", "O–H 1.04", "O–H 1.09", "O–H 1.38"]}, {"between": ["the products' complex", "a side reaction's product"], "is_a_saddle": true, "energy_kJ_per_mol": 98.9, "changing_bonds_ang": ["O–Ge 2.28", "Ge–Si 2.53", "Si–O 2.37", "O–O 1.72", "O–H 1.64"]}, {"between": ["the reactants' complex", "the products' complex"], "is_a_saddle": true, "energy_kJ_per_mol": 110.7, "changing_bonds_ang": ["Ge–Si 2.46", "Ge–O 2.65", "Si–O 1.94", "O–O 1.54"]}]}, "starts_in_the_search": 15363, "series": ["Ge(OH)–SiH₃, with SiH₃ or GeH₃ on the centre, in which what changes is the number of GeH₃ groups on the centre", "Ge(GeH₃)(SiH₃)(OH)–SiH₃ with each etchant"], "structures_ang": {"the separate cluster": ["O 1.771 1.108 -0.641", "Ge 0.287 0.141 -0.099", "Si 0.921 -2.104 -0.653", "Si 0.048 0.493 2.266", "Ge -1.637 0.952 -1.382", "H 1.632 2.059 -0.512", "H 2.165 -2.480 0.067", "H -0.170 -3.029 -0.253", "H 1.152 -2.228 -2.116", "H 1.267 0.031 2.982", "H -0.153 1.938 2.547", "H -1.126 -0.265 2.771", "H -2.907 0.175 -0.982", "H -1.387 0.758 -2.891", "H -1.862 2.452 -1.104"], "the reactants' complex": ["O -0.691 -0.040 0.538", "Ge 0.618 1.048 -0.220", "Si -0.499 2.298 -1.940", "Ge 2.304 -0.527 -1.024", "Si 1.446 2.439 1.559", "O -2.392 -1.157 -1.192", "O -1.455 -1.610 -2.193", "O 0.229 -2.460 1.348", "O -0.419 -3.762 -0.957", "O -2.013 1.308 2.508", "H -1.191 0.439 1.247", "H -1.705 2.948 -1.365", "H -0.910 1.415 -3.060", "H 0.416 3.348 -2.459", "H 2.916 -1.291 0.168", "H 1.688 -1.535 -2.009", "H 3.419 0.263 -1.737", "H 0.451 3.475 1.936", "H 2.692 3.110 1.104", "H 1.749 1.600 2.747", "H -1.796 -0.702 -0.531", "H -1.092 -2.447 -1.787", "H 1.193 -2.374 1.414", "H -0.088 -1.551 1.107", "H -0.168 -3.355 -0.087", "H -1.082 -4.435 -0.740", "H -2.113 2.248 2.287", "H -1.509 1.307 3.337"], "saddle 1": ["O -0.184 1.091 0.776", "Ge -0.752 0.769 -1.036", "Si -2.749 2.102 -1.048", "Ge 1.023 1.829 -2.350", "Si -1.172 -1.551 -1.533", "O -0.270 -2.207 0.072", "O 1.170 -2.043 -0.028", "O 2.320 0.119 1.221", "O -0.830 -0.785 2.158", "O 1.365 -0.700 3.685", "H 0.796 0.984 0.861", "H -3.771 1.520 -0.138", "H -3.319 2.161 -2.419", "H -2.454 3.488 -0.596", "H 1.132 3.337 -2.040", "H 0.731 1.656 -3.854", "H 2.379 1.164 -2.034", "H -0.173 -2.323 -2.329", "H -2.347 -2.194 -0.865", "H -1.968 -1.035 -2.765", "H 1.495 -2.958 0.016", "H -0.643 -1.474 1.429", "H 3.184 0.355 0.852", "H 2.026 -0.690 0.741", "H -0.077 -0.857 2.813", "H 1.906 -0.400 2.918", "H -0.574 0.188 1.537", "H 1.755 -1.545 3.956"], "intermediate 1": ["O 0.038 0.195 -1.310", "Ge -1.033 0.869 0.308", "Si -2.859 1.751 -1.052", "Ge 0.247 2.998 0.559", "Si -0.716 -1.541 2.000", "O -0.595 -2.953 3.022", "O 0.445 -3.840 2.522", "O 2.344 -0.689 -0.459", "O 2.219 -3.298 0.334", "O 0.558 2.073 -3.111", "H 0.931 -0.165 -1.000", "H -2.466 2.682 -2.151", "H -3.661 0.665 -1.690", "H -3.798 2.502 -0.166", "H 0.345 3.907 -0.700", "H -0.348 3.896 1.677", "H 1.717 2.727 0.981", "H 0.626 -0.936 2.108", "H -1.033 -2.122 0.679", "H -1.808 -0.927 2.781", "H -0.069 -4.619 2.239", "H 1.599 -3.453 1.076", "H 2.576 -0.172 0.329", "H 2.288 -1.628 -0.145", "H 1.870 -3.836 -0.394", "H -0.128 2.115 -3.796", "H 0.233 0.887 -2.008", "H 0.478 2.915 -2.632"], "held point 1": ["O -0.117 0.290 -1.060", "Ge -1.202 1.338 0.384", "Si -2.844 2.131 -1.264", "Ge 0.223 3.405 0.214", "Si -0.830 -2.092 2.216", "O -0.671 -3.659 2.868", "O 0.424 -4.346 2.203", "O 2.121 -0.531 0.044", "O 2.337 -3.243 0.303", "O 0.611 1.760 -3.161", "H 0.734 -0.061 -0.650", "H -3.745 1.036 -1.738", "H -3.737 3.132 -0.604", "H -2.322 2.789 -2.500", "H 0.437 4.021 -1.204", "H -0.348 4.569 1.073", "H 1.662 3.172 0.759", "H 0.411 -1.333 2.472", "H -1.100 -2.204 0.768", "H -1.980 -1.581 2.989", "H -0.042 -5.066 1.738", "H 1.725 -3.610 0.970", "H 2.150 -0.156 0.938", "H 2.193 -1.510 0.172", "H 3.221 -3.498 0.611", "H -0.073 1.746 -3.850", "H 0.154 0.826 -1.860", "H 0.607 2.675 -2.833"], "intermediate 2": ["O -0.564 1.215 1.269", "Ge 0.670 1.680 -0.334", "Si -0.799 3.483 -1.084", "Ge -0.302 -0.041 -1.881", "Si 3.249 -1.959 -0.666", "O 2.729 -1.141 0.727", "O 3.407 0.143 0.779", "O -2.937 0.168 0.574", "O -1.738 -2.277 1.304", "O 0.438 -0.945 2.340", "H -1.478 0.913 1.013", "H -0.670 4.720 -0.256", "H -0.438 3.874 -2.479", "H -2.253 3.141 -1.094", "H -0.068 -1.486 -1.362", "H 0.389 0.011 -3.272", "H -1.829 0.039 -2.182", "H 2.494 -3.226 -0.585", "H 4.710 -2.177 -0.586", "H 2.906 -1.172 -1.868", "H 2.683 0.767 0.479", "H -2.289 -2.742 1.951", "H -3.744 0.481 1.012", "H -3.108 0.247 -0.379", "H -2.255 -1.480 1.053", "H 1.221 -1.113 1.776", "H -0.155 0.422 1.749", "H -0.272 -1.544 2.003"], "saddle 2": ["O 0.229 0.304 -1.007", "Ge 1.297 0.182 0.755", "Si 1.673 2.602 0.818", "Ge 3.479 -0.398 -0.351", "Si -3.372 0.288 2.418", "O -2.595 -1.127 1.936", "O -1.140 -0.659 1.571", "O 1.571 1.332 -3.064", "O -0.659 -2.058 -1.720", "O -3.046 -2.420 -0.469", "H 0.721 0.689 -1.789", "H 2.665 2.919 1.889", "H 2.189 3.229 -0.437", "H 0.429 3.351 1.170", "H 3.431 -1.794 -1.033", "H 4.628 -0.487 0.692", "H 4.000 0.572 -1.455", "H -4.763 -0.150 2.676", "H -2.742 0.824 3.645", "H -3.324 1.295 1.334", "H -0.629 -1.144 2.248", "H -1.518 -2.242 -1.256", "H 1.362 2.272 -3.187", "H 2.510 1.320 -2.811", "H -0.047 -2.740 -1.404", "H -3.283 -3.345 -0.300", "H -0.112 -0.604 -1.287", "H -2.956 -2.010 0.421"], "the products' complex": ["O 1.606 0.179 -0.444", "Ge 0.460 -1.219 -0.665", "Si 1.529 -3.060 0.454", "Ge -0.338 -1.298 -2.973", "Si -1.598 -1.043 1.809", "O -1.017 -0.702 0.305", "O -1.635 1.910 -0.612", "O 0.675 2.199 -2.030", "O -0.661 3.110 1.678", "O 1.330 1.269 2.040", "H 2.180 1.654 2.298", "H 2.548 -3.620 -0.467", "H 0.515 -4.094 0.773", "H 2.179 -2.577 1.697", "H -0.958 -2.681 -3.244", "H 0.846 -1.061 -3.927", "H -1.400 -0.202 -3.164", "H -0.578 -1.780 2.599", "H -1.942 0.223 2.500", "H -2.818 -1.882 1.703", "H -1.527 0.968 -0.363", "H -1.273 3.012 2.423", "H -0.220 2.142 -1.604", "H 0.542 1.900 -2.942", "H -1.363 2.394 0.205", "H 0.069 2.465 1.861", "H 1.364 0.923 -1.055", "H 1.484 0.872 1.145"], "saddle 3": ["O -0.998 0.958 -0.764", "Ge -0.621 0.540 1.049", "Si -1.382 2.426 2.333", "Ge 1.828 0.414 1.111", "Si -1.670 -1.559 1.582", "O -1.784 -2.031 -0.334", "O -2.648 -1.187 -1.144", "O 0.357 -2.284 -1.625", "O 0.599 -0.071 -2.558", "O 3.111 0.892 -2.475", "H -2.157 -0.327 -1.155", "H -2.865 2.525 2.309", "H -0.816 3.695 1.804", "H -0.939 2.259 3.742", "H 2.324 0.293 2.569", "H 2.476 1.671 0.487", "H 2.326 -0.822 0.332", "H -0.859 -2.818 1.571", "H -1.463 -1.264 3.090", "H -3.160 -1.589 1.626", "H 3.238 1.347 -1.626", "H -0.538 -2.201 -1.070", "H 1.064 -2.429 -0.974", "H -1.289 1.872 -0.908", "H 0.039 0.448 -1.904", "H 0.535 -1.206 -2.104", "H 1.531 0.279 -2.501", "H 3.761 0.171 -2.461"], "intermediate 3": ["O 0.599 -1.064 -0.607", "Ge -1.211 -0.449 -0.617", "Si -2.484 -2.315 -1.444", "Ge -1.176 1.334 -2.303", "Si -1.777 0.244 1.623", "O 0.086 0.448 2.106", "O 0.869 -0.783 2.104", "O 3.548 -0.176 1.678", "O 2.534 0.594 -0.578", "O 1.236 2.364 0.662", "H 0.754 -1.863 -1.134", "H -3.882 -1.876 -1.692", "H -2.503 -3.427 -0.457", "H -1.914 -2.827 -2.719", "H -0.204 0.965 -3.444", "H -2.579 1.554 -2.909", "H -0.711 2.674 -1.691", "H -1.766 1.694 2.001", "H -3.269 0.235 1.188", "H -1.917 -0.843 2.638", "H 0.851 -1.056 1.153", "H 3.071 0.248 0.216", "H 2.653 -0.412 2.023", "H 4.063 -0.998 1.711", "H 1.779 -0.098 -0.696", "H 0.528 2.744 0.117", "H 2.035 1.414 -0.172", "H 0.786 1.678 1.243"], "saddle 4": ["O -0.474 0.966 0.960", "Ge -0.673 0.591 -0.916", "Si -2.643 1.867 -1.433", "Ge -1.180 -1.804 -0.967", "Si 1.336 1.240 -2.072", "O 2.350 1.302 -0.418", "O 1.866 2.279 0.547", "O 2.589 -1.019 0.901", "O 0.418 -0.799 2.343", "O -1.043 -3.019 2.569", "H 0.265 1.619 1.006", "H -3.766 1.480 -0.539", "H -3.055 1.630 -2.841", "H -2.381 3.320 -1.254", "H 0.032 -2.637 -0.506", "H -1.533 -2.206 -2.413", "H -2.385 -2.145 -0.064", "H 1.550 2.715 -2.210", "H 2.411 0.248 -2.394", "H 0.575 1.073 -3.414", "H 1.979 3.131 0.086", "H -0.135 -1.630 2.384", "H 2.534 -0.145 0.419", "H 3.424 -0.991 1.393", "H 1.279 -1.002 1.856", "H -1.736 -3.065 1.890", "H -0.081 0.034 1.672", "H -1.523 -3.033 3.413"]}, "run_times": ["search by a learned potential (OrbMol-v2) plus a model of solvation, 3 runs (28 atoms): 324 to 924 s each on 32 vCPUs (AMD EPYC).", "convergence of saddles, with the descents to their ends, by B3LYP-D4 in C-PCM water, in PySCF, 10 runs (28 atoms): 274 to 3,803 s each on 16 vCPUs (AMD EPYC, Intel Xeon).", "relaxation of the lowest candidates by B3LYP-D4 in C-PCM water, in PySCF, 5 runs (28 atoms): 381 to 654 s each on 16 vCPUs (AMD EPYC, Intel Xeon).", "vibrations by B3LYP-D4 in C-PCM water, in PySCF, 12 runs (28 atoms): 492 to 1,180 s each on 32 vCPUs (AMD EPYC, Intel Xeon).", "def2-TZVPD single points in PySCF, in four functionals in SMD water, and in ωB97M-V also in C-PCM and a vacuum, 17 runs (28 atoms): 445 to 983 s each on 8 vCPUs (AMD EPYC, Intel Xeon).", "search by a learned potential (OrbMol-v2) plus a model of solvation, 4 runs (13 to 16 atoms): 43 to 167 s each on 16 vCPUs (AMD EPYC).", "relaxation of the lowest candidates by B3LYP-D4 in C-PCM water, in PySCF, 2 runs (15 to 16 atoms): 137 to 211 s each on 8 vCPUs (AMD EPYC).", "vibrations by B3LYP-D4 in C-PCM water, in PySCF, 2 runs (15 to 16 atoms): 187 to 268 s each on 16 vCPUs (AMD EPYC).", "relaxation of the lowest candidates by B3LYP-D4 in C-PCM water, in PySCF, 3 runs (3 to 13 atoms): 17 to 130 s each on 4 vCPUs (AMD EPYC).", "vibrations by B3LYP-D4 in C-PCM water, in PySCF, 3 runs (3 to 13 atoms): 7 to 184 s each on 4 vCPUs (AMD EPYC, Intel Xeon).", "search by a learned potential (OrbMol-v2) plus a model of solvation, 2 runs (3 to 4 atoms): 10 to 60 s each on 4 vCPUs (AMD EPYC).", "def2-TZVPD single points in PySCF, in four functionals in SMD water, and in ωB97M-V also in C-PCM and a vacuum, 5 runs (3 to 16 atoms): 18 to 447 s each on 4 vCPUs (AMD EPYC, Intel Xeon)."]}